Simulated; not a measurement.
{"formula": "RhPt3Ge2", "space_group": "Pmc2_1", "property": "plasma frequency and Fermi velocity", "method": {"name": "r²SCAN", "program": "The DFT code and BoltzTraP2 26.3.1", "known_error": "In our tests on 28 metals, its plasma frequencies missed the measured ones by 13% in the median and were mostly too high, most of all in the magnets Fe and FeSn, at 1.7 and 2.6 times the measured."}, "notes": ["BoltzTraP2 interpolated the bands from 1304 irreducible k-points. The sums over the Fermi surface are at 300 K, without spin–orbit coupling. The plasma frequency is Drude's, unscreened. All electrons are taken to have one mean free path λ, which isn't calculated. Correlations that make electrons heavier are left out."], "structure": {"cell": {"a": 3.96, "b": 7.695, "c": 5.947}, "sites": [["Rh", "2a", 0, 0.0726, 0], ["Pt", "2a", 0, 0.3263, 0.3882], ["Pt", "2b", 0.5, 0.1799, 0.6746], ["Pt", "2b", 0.5, 0.4181, 0.0694], ["Ge", "2a", 0, 0.3587, 0.8069], ["Ge", "2b", 0.5, 0.1285, 0.2643]], "relaxed_in": "r²SCAN", "starting_structure": "a calculated one from the Alexandria database"}, "values": {"plasma_frequency_eV": 3.15, "rms_fermi_velocity_1e5_m_per_s": 4.81, "resistivity_times_mean_free_path_1e-16_ohm_m2": 25.6, "lowest_plasma_frequency_eV": 2.45, "highest_plasma_frequency_eV": 3.79, "resistivity_times_mean_free_path_along_best_axis_1e-16_ohm_m2": 18.7, "resistivity_times_mean_free_path_along_worst_axis_1e-16_ohm_m2": 35.5}, "ground_state": {"method": "r²SCAN", "program": "dft", "energy_above_hull_meV_per_atom": 69, "magnetic_order": "none"}, "notes_on_the_results": {"notes": ["The plasma frequency is 3.79 eV along a, 3.06 along c and 2.45 along b, with a root mean square of 3.15. On their own k-mesh, these sums have 0.25 states per eV and atom at the Fermi level.", "The resistivity times λ is 18.7 × 10⁻¹⁶ Ω m² along a, 28.0 along c and 35.5 along b, with a harmonic mean of 25.6."]}, "run_times": {"this_property": ["r²SCAN single point with band energies, 8 runs (12 atoms, 240 k-points): from 13 s (bands at 84 k-points) to 48 s (bands at 652 k-points) on 16 vCPUs (AMD EPYC), summing to 4.6 min.", "BoltzTraP2, band interpolation and Boltzmann transport, 4 runs (12 atoms, 6 bands): from 5 s (84 irreducible k-points) to 12 s (1,304 irreducible k-points) on 4 vCPUs (AMD EPYC), summing to 28 s.", "Together these used 75 vCPU-minutes."]}}